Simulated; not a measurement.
{"formula": "Rb2TeBr4F2", "space_group": "C2/m", "property": "orbital make-up of the electronic states", "method": {"name": "r²SCAN+rVV10, with Löwdin's projections of the states", "program": "our DFT code", "known_error": "In our tests on 61 crystals, our DFT code and VASP agreed within 0.05 eV on a centre and 1 point on a share nine times in ten, but another choice of orbitals often changes a share by 10 to 60% of itself, and typically moves a centre by 0.1 eV, or by 0.3 for an early metal's d and 0.7 for a metal's p."}, "notes": ["Our DFT code projects the states on free atoms' orbitals, made orthogonal by Löwdin's method, and our own script averages over energy, so counts and shares are approximate.", "A shell's centre is the mean energy of the middle 80% of its filled states, over all its element's atoms, and its marks are the means around their 10% and 90% points. Its count includes its share of the bonds, so a formally empty shell has one too.", "What a shell has below the lowest energy that is counted, as in the 2s bands of N, O and F, is left out, so its count can be short.", "Energies are from the valence-band top, and states are counted down to −12 eV, or −17 for Rb 4p and Te 5s. A shell may have gaps between its marks, so its centre is a mean and needn't be a level. Weight in a distant band can pull a mark far out, and the centre too.", "The shares of the highest filled and the lowest empty state are means over any states that are degenerate with them. Those within 0.3 eV can differ, since a flatter band nearby can outweigh that state.", "The rest of the states lies in shells that aren't named, such as most elements' outer s, or in no orbital, as between the atoms. Most metals' empty p shells aren't projected on, so their neighbours' counts and shares take in part of that weight.", "These states are calculated without spin–orbit coupling, which would split Br 4p, Rb 4p and Te 5p.", "The remaining notes are on the crystal's structure and ground state.", "The gap of a halide in r²SCAN+rVV10 is typically 25 to 35% too narrow, by our tests.", "With spin–orbit coupling a gap in r²SCAN+rVV10 is usually too narrow, so it needn't be nearer the real one than the gap without."], "structure": {"cell": {"a": 11.783, "b": 7.631, "c": 5.945, "beta": 103.31}, "sites": [["Rb", "4i", 0.3266, 0, 0.6729], ["Te", "2a", 0, 0, 0], ["Br", "8j", 0.1009, 0.2586, 0.7969], ["F", "4i", 0.143, 0, 0.2732]], "relaxed_in": "r²SCAN+rVV10", "starting_structure": "a calculated one from the Alexandria database"}, "values": {"filled_shells": {"Rb 4p": {"electrons_per_atom": 6.0, "centre_eV": -9.61, "lower_mark_eV": -9.7, "upper_mark_eV": -9.5}, "Te 5s": {"electrons_per_atom": 1.9, "centre_eV": -9.79, "lower_mark_eV": -14.4, "upper_mark_eV": -0.3}, "Te 5p": {"electrons_per_atom": 2.0, "centre_eV": -4.94, "lower_mark_eV": -5.9, "upper_mark_eV": -3.3}, "Br 4p": {"electrons_per_atom": 5.5, "centre_eV": -1.69, "lower_mark_eV": -3.7, "upper_mark_eV": -0.6}, "F 2p": {"electrons_per_atom": 5.6, "centre_eV": -3.79, "lower_mark_eV": -5.8, "upper_mark_eV": -2.6}}, "shares_within_0.3_eV_of_the_valence_band_top_percent": {"Br 4p": 70, "Te 5s": 17, "F 2p": 11, "the rest": 1}, "shares_within_0.3_eV_of_the_conduction_band_bottom_percent": {"Te 5p": 52, "Br 4p": 35, "F 2p": 3, "the rest": 10}, "shares_of_the_highest_filled_state_percent": {"Br 4p": 71, "Te 5s": 17, "F 2p": 11, "the rest": 1}, "shares_of_the_lowest_empty_state_percent": {"Te 5p": 51, "Br 4p": 34, "F 2p": 2, "the rest": 12}}, "ground_state": {"method": "r²SCAN+rVV10", "program": "our DFT code", "energy_above_hull_meV_per_atom": 72, "magnetic_order": "none"}, "notes_on_the_results": {"notes": ["The highest energy at which Rb 4p holds most of the states is −9.45 eV, and the next band begins 3.45 eV above that."]}, "run_times": {"this_property": ["Our DFT code, r²SCAN+rVV10 single point with density of states (9 atoms, 80 k-points, 810-point k-mesh for the density of states): 23 s on 16 vCPUs (Intel Xeon)."]}}